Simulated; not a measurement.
{"formula": "HgVAsO6", "space_group": "P312", "property": "band gap", "method": {"name": "HSE06, without phonons or spin–orbit coupling, but for the values that name the coupling", "program": "dft", "known_error": "In our tests on 25 oxides of early transition metals to which it gave 2 to 4 eV, HSE06 missed the measured gap, mostly an edge of absorption, by 0.4 eV on average, and was usually too wide."}, "notes": ["HSE06's band edges were sought on its k-mesh, at points where the ground state's bands lie at or near their edges, and where its own levels pointed to a narrower gap. So a place that symmetry doesn't fix is usually taken from those bands, and is only rough.", "The change that spin–orbit coupling makes to the gap is from HSE06 made self-consistent with it.", "Coordinates of k are in the reciprocal axes of the conventional cell."], "values": {"band_gap_eV": 2.17, "gap_type": "indirect", "valence_top_at": "near k = (0.67, −0.33, 0.15)", "conduction_bottom_at": "Γ", "least_direct_gap_eV": 2.68, "least_direct_gap_at": "M", "band_gap_with_spin_orbit_eV": 2.11, "least_direct_gap_with_spin_orbit_eV": 2.63}, "structure": {"cell": {"a": 4.943, "c": 4.924}, "sites": [["Hg", "1a", 0, 0, 0], ["V", "1d", "1/3", "2/3", 0.5], ["As", "1f", "2/3", "1/3", 0.5], ["O", "6l", 0.3842, 0.0062, 0.7075]], "relaxed_in": "r²SCAN", "starting_structure": "a calculated one from the Alexandria database"}, "ground_state": {"method": "r²SCAN", "program": "dft", "energy_above_hull_meV_per_atom": 64, "band_gap_eV": 1.13, "band_gap_with_spin_orbit_eV": 1.08, "magnetic_order": "none"}, "run_times": {"this_property": ["HSE06 single point with band energies, 2 runs (9 atoms): 12 s (4×4×4 k-mesh, bands at 1 k-point) and 42 s (150 k-points, bands at 6 k-points) on 16 vCPUs (Intel Xeon).", "HSE06+SOC single point with band energies (9 atoms, 4×4×4 k-mesh, bands at 1 k-point): 2.1 min on 16 vCPUs (Intel Xeon).", "Together these used 47 vCPU-minutes."]}}